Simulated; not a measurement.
{"formula": "Zn2Si2As3P", "space_group": "C2", "property": "surface energy and band edges", "of": {"face": "(1 1 0)", "terminations": ["As, with Si at 0.58 Å, As at 1.17 Å and Si at 1.80 Å beneath it as cut", "Zn, with As at 0.55 Å beneath it as cut"]}, "method": {"name": "r²SCAN on a slab", "program": "dft"}, "notes": ["The cut breaks 8.9 Zn–As (2.44 to 2.46 Å) and 3.0 Si–As (2.36 Å) bonds per nm², for the two new faces together.", "The slab's two sides differ, so its energy and stress are their means, and any pair of numbers is in the order of the terminations.", "The slab is bare and stoichiometric. A learned potential (PET-OMat) chose its cut.", "The remaining notes are on the crystal's structure and ground state.", "The gap in r²SCAN is typically 20 to 30% too narrow, by our tests."], "caution": "Some of these results are doubtful; see the notes after them.", "values": {"mean_surface_energy_J_per_m2": null, "ionisation_energy_eV": null, "electron_affinity_eV": null}, "structure": {"cell": {"a": 12.112, "b": 5.557, "c": 5.537, "beta": 116.85}, "sites": [["Zn", "4c", 0.1212, 0, 0.8621], ["Si", "4c", 0.1232, 0.514, 0.3786], ["As", "2a", 0, 0.2726, 0], ["As", "4c", 0.2499, 0.7599, 0.2611], ["P", "2b", 0, 0.74, 0.5]], "relaxed_in": "r²SCAN", "starting_structure": "a calculated one from the Materials Project", "slab": {"atoms": 40, "thickness_A": 24.7, "surface_cell": {"a": 5.54, "b": 6.66, "gamma": 114.2}}}, "ground_state": {"method": "r²SCAN", "program": "dft", "energy_above_hull_meV_per_atom": 4, "magnetic_order": "none"}, "notes_on_the_results": {"notes": ["As cut, the slab has an electric field inside, from a polar cut or from charge that passes between its sides, and it wasn't relaxed. Another termination of this face needn't have one. Such a field tilts a slab's levels, and makes its energy depend on its thickness. So its figures are unreliable, and none is given as a value."], "on_the_method": {"known_error": "None applies, since it gives no value."}}, "run_times": {"this_property": ["The learned potential PET-OMat, first guess at the structure, which DFT may not use (8 atoms): 10 s on 4 vCPUs (Intel Xeon).", "The learned potential PET-OMat, screening and relaxations of candidate slabs, 3 runs (at most 128 atoms): from 73 s (1 face) to 4.6 min (15 faces) on 16 vCPUs (AMD EPYC), summing to 7.2 min.", "r²SCAN single point, 24 runs: from 17 s (24 atoms, 12 k-points, cell with vacuum) to 6.1 min (80 atoms, 54 k-points, cell with vacuum) on 16 vCPUs (AMD EPYC), summing to 37 min.", "r²SCAN single point, 6 runs: from 13 s (8 atoms, 84 k-points) to 22 s (24 atoms, 4 k-points, cell with vacuum) on 4 vCPUs (AMD EPYC), summing to 1.8 min.", "r²SCAN relaxation in a fixed cell, 9 runs (cell with vacuum): from 23 s (24 atoms, 9 k-points, 5 steps) to 6.1 min (80 atoms, 24 k-points, 6 steps) on 16 vCPUs (AMD EPYC), summing to 14 min.", "r²SCAN single point with band energies, 3 runs (cell with vacuum): from 51 s (40 atoms, 12 k-points, bands at 20 k-points) to 2.4 min (64 atoms, 18 k-points, bands at 18 k-points) on 16 vCPUs (AMD EPYC), summing to 4.2 min.", "r²SCAN single point with band energies, 2 runs (8 atoms, bands at 1 k-point): 10 s (50 k-points) and 13 s (5×5×5 k-mesh) on 4 vCPUs (AMD EPYC).", "HSE06 single point with band energies (8 atoms, 5×5×5 k-mesh, bands at 3 k-points): 41 s on 16 vCPUs (AMD EPYC).", "HSE06 single point, 4 runs (cell with vacuum): from 2.4 min (24 atoms, 4 k-points) to 70 min (48 atoms, 8 k-points) on 16 vCPUs (AMD EPYC), summing to 91 min.", "Together these used 41 vCPU-hours.", "These runs were for 6 cuts of its faces together."]}}